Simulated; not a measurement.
{"material": "amorphous SiO₂/largely crystalline HfO₂ with an oxide layer of 50% P and 50% U", "family": "dipole layers between amorphous silica and largely crystalline hafnia", "design": {"dopant": "U", "codopant": "P", "share": 50}, "added_cations_1e14_per_cm2": {"P": 3.63, "U": 3.63}, "method": "Learned potentials made this structure. NEP89 quenched the two films, and PET-MAD relaxed them, and then, with every mass set to 25 u, melted the middle of the stack at 5000 K, held it at 3200 K for 4.5 ps, cooled it to 1400 K in 9 ps and then to 100 K, and relaxed it. r²SCAN at 500 eV (PAW, Γ point, dipole correction) then relaxed it for up to 12 steps, towards 0.12 eV/Å. Atoms tagged 0 stayed where the potentials put them, and those tagged 2 moved as one body. The undoped stacks' and crystalline oxides' values were calculated beforehand in the DFT code, with the same PAW files. A threshold shift is the vacuum step of a blank, which is the same stack with a layer of HfO₂, less this stack's. In trials with P alone, no chain of bonds joined the silica to the hafnia in 3 of 16 cells. The shift of such a cell is that of two separate faces with the oxide between them, and not of a bonded gate stack.", "check_against_measurements": "This method missed its check: for six elements, differences between mean shifts were 0.32 V off, where 0.25 was allowed and predicting no change gives 0.44. That supports a large change's direction, and not its size. The other quantities are unchecked. No measured shift was compared for P. No measured shift was compared for U.", "limits": "There is no silicon channel, gate metal or fixed charge, and the layer was put at the interface by hand. The potentials have no explicit long-range electrostatics. PET-MAD's energies favour large dipoles more than r²SCAN's do, so it probably exaggerates differences between layers. The slab's free faces can set its gap. The melt's height is fixed by an assumed volume for each oxide, which the added thickness mostly repeats.", "note": "This is one small glass. Its step scatters from glass to glass by 0.6 to 1.2 V, depending on the layer, so only the mean of many is a prediction. A state's shares are as the DFT code divides it among the atoms, and another division would give other shares.", "zero_of_the_shifts": "The blank only adds HfO₂ to HfO₂, which should shift nothing, yet its vacuum step lies 0.26 ± 0.05 V from that of the stack with no layer, for an unknown cause. So the zero of these shifts is unsure by about that much, and those from the blank were mostly more negative than the measured ones.", "threshold_shift_of_all_cells_V": {"mean": -0.467, "standard_error": 0.073, "cells": 119, "mean_from_the_stack_with_no_layer": -0.19}, "r2SCAN": {"vacuum_step_hafnia_less_silica_eV": -1.653, "slab_gap_eV": 1.917, "highest_filled_state_shares": {"O": 0.93, "Si": 0.02, "Hf": 0.0, "U": 0.0, "P": 0.05}, "lowest_empty_state_shares": {"O": 0.09, "Si": 0.0, "Hf": 0.0, "U": 0.91, "P": 0.0}, "threshold_shift_V": 0.16, "largest_force_left_eV_per_angstrom": 1.358, "dopants": {"P": {"effective_coordination_number": 3.91, "oxygen_bond_angstrom": 1.539, "share_of_its_oxygens_on_Si": 0.19, "share_of_its_oxygens_on_Hf": 0.56}, "U": {"effective_coordination_number": 3.61, "oxygen_bond_angstrom": 1.953, "share_of_its_oxygens_on_Si": 0.19, "share_of_its_oxygens_on_Hf": 0.25}}, "Si_O_Si_bridges": 43, "oxygens_on_one_Si": 10, "O_O_bonds": 0}, "HSE06_on_that_structure": {"vacuum_step_hafnia_less_silica_eV": -1.746, "slab_gap_eV": 3.618}, "structure_from_the_learned_potentials": {"cell_angstrom": [10.5, 10.5, 31.0], "elements": "O Si Si O O Si Si O O Si O O Si O O O O O Si O O O O O O O O O Si O O Si O O O Si Si O O O Si O O O Si O O Si O O Si Si Si O Si O O O O Si O O Si Si Si O Si Si O O O O Hf Hf O Hf Hf O O O Hf Hf O O O O O O O O O O Hf O O O Hf Hf Hf O O O O O O Hf O Hf O O O O O O O O O Hf Hf Hf O O O Hf O O O Hf O O Hf Hf Hf O O Hf O O Hf O O Hf O Hf O O O U O O U P P O O P O O O O P O O U O O O U O O O O O O", "tags": "100010111110100100110000101010101110111100001000010111000110101000100110121112112212122212122221121221112221121211222221211111121211212222111122111111111111111111111111111111", "positions_angstrom": [[10.152, 0.204, 10.06], [2.773, 7.508, 6.347], [5.548, 6.995, 7.151], [3.584, 1.217, 8.092], [4.634, 0.966, 10.44], [3.217, 6.475, 8.857], [10.394, 4.317, 10.614], [5.649, 0.74, 17.954], [4.139, 9.232, 9.375], [6.96, 8.234, 12.212], [10.178, 2.782, 10.105], [2.497, 7.604, 7.946], [1.915, 3.11, 12.409], [8.548, 8.969, 6.189], [0.393, 4.509, 6.925], [0.835, 9.872, 12.38], [6.854, 7.806, 7.663], [10.115, 5.268, 9.288], [3.629, 0.288, 9.427], [6.667, 7.968, 13.791], [9.142, 8.653, 8.759], [6.147, 5.694, 6.389], [2.276, 0.732, 5.959], [8.913, 0.657, 7.726], [1.383, 4.281, 11.341], [10.33, 0.14, 5.581], [0.883, 1.886, 12.149], [8.212, 4.478, 7.633], [10.207, 1.478, 11.107], [4.796, 1.503, 5.809], [9.308, 4.792, 11.734], [2.027, 4.667, 6.879], [3.311, 6.866, 10.411], [4.761, 5.001, 15.695], [7.583, 2.634, 9.498], [0.05, 9.358, 9.179], [6.402, 3.756, 9.7], [7.533, 9.709, 12.312], [3.936, 2.126, 19.133], [5.585, 8.12, 11.341], [6.69, 4.342, 7.09], [7.545, 0.778, 5.465], [4.416, 7.71, 6.194], [2.776, 3.269, 6.469], [7.443, 0.658, 11.64], [5.593, 3.934, 8.232], [2.401, 5.958, 5.911], [9.656, 5.201, 7.741], [9.346, 6.672, 7.13], [8.814, 1.446, 11.945], [8.824, 0.057, 6.194], [4.83, 2.124, 11.529], [4.135, 8.246, 10.705], [1.04, 8.551, 10.217], [1.202, 10.078, 6.287], [2.55, 5.073, 8.367], [4.798, 6.534, 8.511], [3.09, 8.945, 11.766], [5.219, 3.455, 10.734], [6.364, 1.635, 6.222], [7.101, 5.049, 10.384], [6.475, 1.238, 7.805], [7.812, 5.446, 11.824], [3.366, 1.736, 6.576], [7.773, 1.135, 8.788], [0.888, 9.844, 7.877], [10.036, 3.159, 18.133], [8.456, 7.984, 7.455], [6.737, 3.186, 5.977], [3.448, 2.508, 12.265], [7.408, 0.212, 10.049], [1.851, 8.677, 5.693], [4.688, 2.892, 21.281], [4.534, 2.176, 25.109], [7.402, 5.878, 15.795], [8.087, 3.277, 21.468], [1.091, 8.489, 21.398], [2.783, 1.028, 25.533], [9.005, 4.137, 17.336], [2.741, 7.252, 22.203], [2.781, 10.094, 24.005], [6.286, 10.092, 24.004], [0.155, 3.992, 19.481], [4.534, 3.429, 23.527], [9.893, 7.311, 21.467], [6.286, 8.72, 25.474], [9.784, 8.718, 25.485], [8.045, 8.681, 23.522], [2.865, 8.654, 19.992], [2.782, 6.28, 25.534], [6.0, 8.103, 16.624], [4.534, 0.705, 23.718], [9.781, 4.839, 24.01], [8.033, 5.957, 23.714], [6.285, 1.027, 25.532], [3.181, 0.128, 17.968], [8.06, 8.435, 21.396], [4.533, 7.427, 25.106], [0.86, 4.242, 15.497], [1.026, 8.681, 23.522], [8.036, 3.431, 23.525], [9.797, 9.817, 21.879], [10.339, 6.708, 18.374], [9.685, 2.011, 21.532], [1.033, 0.708, 23.716], [2.78, 4.84, 24.012], [4.532, 5.954, 23.719], [0.957, 3.1, 21.286], [6.28, 4.416, 21.942], [6.285, 3.469, 25.48], [4.536, 0.108, 20.612], [8.036, 0.708, 23.714], [7.971, 4.568, 19.991], [0.719, 9.634, 19.729], [1.032, 3.43, 23.53], [2.779, 8.72, 25.474], [6.283, 6.279, 25.532], [8.036, 2.175, 25.107], [6.283, 4.841, 24.009], [6.312, 5.833, 20.317], [4.535, 8.679, 23.522], [6.204, 7.32, 21.661], [6.428, 9.768, 21.785], [6.343, 0.21, 19.788], [9.843, 4.57, 21.856], [2.567, 9.927, 21.968], [1.078, 1.62, 19.905], [8.035, 7.427, 25.105], [7.967, 7.014, 19.912], [9.779, 3.467, 25.483], [9.836, 0.519, 20.09], [2.606, 0.287, 19.981], [1.03, 7.428, 25.106], [2.836, 2.211, 21.512], [9.78, 6.275, 25.534], [9.784, 10.089, 24.007], [9.783, 1.024, 25.535], [1.031, 5.956, 23.718], [4.482, 8.6, 21.348], [9.216, 1.863, 18.703], [8.148, 9.848, 19.815], [9.654, 5.844, 20.057], [2.783, 3.47, 25.485], [1.033, 2.174, 25.112], [5.71, 6.286, 18.337], [1.175, 8.813, 16.919], [9.631, 4.42, 14.669], [1.658, 7.295, 17.761], [4.002, 2.227, 16.68], [0.724, 2.96, 17.036], [5.633, 6.567, 14.755], [4.193, 1.257, 17.825], [1.73, 9.541, 11.289], [1.542, 6.397, 20.258], [6.563, 1.969, 20.852], [5.296, 7.752, 17.902], [1.859, 3.645, 13.928], [6.185, 1.534, 12.253], [2.719, 4.741, 21.711], [5.569, 8.641, 19.155], [2.807, 6.165, 21.109], [5.002, 4.211, 19.857], [3.798, 7.633, 17.555], [4.533, 4.236, 17.704], [7.0, 5.101, 13.204], [2.211, 0.212, 10.285], [7.964, 7.083, 11.711], [7.808, 4.004, 15.528], [4.151, 6.473, 20.466], [7.863, 2.248, 15.27], [2.904, 5.007, 18.099], [4.102, 6.977, 13.898], [6.247, 3.639, 17.39], [1.43, 6.005, 16.137]]}, "structure_after_r2SCAN": {"cell_angstrom": [10.5, 10.5, 31.0], "elements": "O Si Si O O Si Si O O Si O O Si O O O O O Si O O O O O O O O O Si O O Si O O O Si Si O O O Si O O O Si O O Si O O Si Si Si O Si O O O O Si O O Si Si Si O Si Si O O O O Hf Hf O Hf Hf O O O Hf Hf O O O O O O O O O O Hf O O O Hf Hf Hf O O O O O O Hf O Hf O O O O O O O O O Hf Hf Hf O O O Hf O O O Hf O O Hf Hf Hf O O Hf O O Hf O O Hf O Hf O O O U O O U P P O O P O O O O P O O U O O O U O O O O O O", "tags": "100010111110100100110000101010101110111100001000010111000110101000100110121112112212122212122221121221112221121211222221211111121211212222111122111111111111111111111111111111", "positions_angstrom": [[10.167, 0.213, 10.046], [2.773, 7.508, 6.347], [5.548, 6.995, 7.151], [3.584, 1.217, 8.092], [4.662, 1.052, 10.398], [3.217, 6.475, 8.857], [10.404, 4.323, 10.6], [4.898, -0.515, 17.538], [4.151, 9.256, 9.405], [6.892, 8.189, 12.268], [10.141, 2.789, 10.125], [2.497, 7.604, 7.946], [1.933, 3.107, 12.358], [8.548, 8.969, 6.189], [0.393, 4.509, 6.925], [0.842, 9.868, 12.399], [6.854, 7.806, 7.663], [10.115, 5.268, 9.288], [3.642, 0.312, 9.438], [6.526, 7.668, 13.766], [9.142, 8.653, 8.759], [6.147, 5.694, 6.389], [2.276, 0.732, 5.959], [8.913, 0.657, 7.726], [1.397, 4.283, 11.312], [10.33, 0.14, 5.581], [0.931, 1.862, 12.085], [8.212, 4.478, 7.633], [10.205, 1.469, 11.1], [4.796, 1.503, 5.809], [9.325, 4.851, 11.697], [2.027, 4.667, 6.879], [3.297, 6.864, 10.408], [4.966, 4.004, 15.026], [7.594, 2.629, 9.494], [0.05, 9.358, 9.179], [6.445, 3.785, 9.659], [7.386, 9.695, 12.419], [3.182, 0.849, 18.718], [5.558, 8.088, 11.342], [6.69, 4.342, 7.09], [7.545, 0.778, 5.465], [4.416, 7.71, 6.194], [2.776, 3.269, 6.469], [7.439, 0.62, 11.676], [5.593, 3.934, 8.232], [2.401, 5.958, 5.911], [9.656, 5.201, 7.741], [9.346, 6.672, 7.13], [8.836, 1.372, 11.977], [8.824, 0.057, 6.194], [4.873, 2.185, 11.506], [4.115, 8.243, 10.712], [1.048, 8.565, 10.222], [1.202, 10.078, 6.287], [2.55, 5.073, 8.367], [4.798, 6.534, 8.511], [3.082, 8.934, 11.787], [5.325, 3.538, 10.779], [6.364, 1.635, 6.222], [7.19, 5.134, 10.17], [6.475, 1.238, 7.805], [7.841, 5.514, 11.624], [3.366, 1.736, 6.576], [7.773, 1.135, 8.788], [0.888, 9.844, 7.877], [9.495, 2.052, 17.703], [8.456, 7.984, 7.455], [6.737, 3.186, 5.977], [3.488, 2.58, 12.231], [7.431, 0.211, 10.074], [1.851, 8.677, 5.693], [3.9, 1.846, 20.664], [3.762, 0.969, 24.595], [7.264, 5.163, 15.541], [7.308, 2.114, 20.958], [0.309, 7.298, 20.89], [2.011, -0.179, 25.019], [8.604, 3.273, 17.087], [1.974, 6.039, 21.656], [2.009, 8.886, 23.492], [5.514, 8.885, 23.49], [-0.43, 2.825, 19.092], [3.762, 2.222, 23.013], [9.145, 6.073, 20.952], [5.514, 7.512, 24.96], [9.012, 7.511, 24.971], [7.273, 7.474, 23.008], [2.082, 7.478, 19.488], [2.01, 5.073, 25.02], [5.299, 7.212, 16.304], [3.762, -0.503, 23.204], [9.009, 3.631, 23.496], [7.261, 4.75, 23.2], [5.513, -0.18, 25.018], [2.406, -1.048, 17.478], [7.328, 7.226, 20.874], [3.761, 6.22, 24.592], [0.559, 3.486, 15.456], [0.254, 7.474, 23.008], [7.264, 2.224, 23.011], [9.076, 8.604, 21.331], [9.603, 5.984, 18.116], [8.86, 0.804, 20.978], [0.261, -0.499, 23.203], [2.008, 3.633, 23.498], [3.76, 4.747, 23.205], [0.193, 1.886, 20.851], [5.466, 3.258, 21.378], [5.513, 2.262, 24.966], [3.775, -1.162, 20.221], [7.264, -0.5, 23.2], [7.228, 3.385, 19.469], [-0.042, 8.429, 19.119], [0.26, 2.222, 23.016], [2.007, 7.513, 24.96], [5.512, 5.072, 25.019], [7.264, 0.967, 24.594], [5.512, 3.634, 23.495], [5.577, 4.661, 19.741], [3.763, 7.472, 23.008], [5.476, 6.097, 21.158], [5.699, 8.544, 21.305], [5.567, -0.959, 19.397], [9.061, 3.37, 21.353], [1.707, 8.755, 21.458], [0.326, 0.403, 19.478], [7.263, 6.22, 24.591], [7.217, 5.835, 19.374], [9.007, 2.26, 24.97], [9.077, -0.651, 19.508], [1.895, -0.839, 19.568], [0.258, 6.221, 24.593], [2.105, 1.02, 21.024], [9.008, 5.068, 25.021], [9.012, 8.882, 23.494], [9.011, -0.184, 25.021], [0.259, 4.748, 23.205], [3.756, 7.346, 20.853], [8.59, 0.767, 18.142], [7.374, 8.698, 19.328], [8.927, 4.671, 19.458], [2.011, 2.262, 24.971], [0.261, 0.967, 24.598], [4.983, 5.19, 17.744], [0.156, 8.125, 16.185], [9.394, 3.572, 14.437], [0.776, 6.904, 17.402], [3.419, 1.016, 16.223], [0.218, 1.89, 16.661], [5.606, 5.958, 14.401], [3.468, 0.047, 17.382], [1.733, 9.548, 11.3], [0.854, 5.179, 19.666], [5.743, 0.829, 20.364], [4.497, 6.673, 17.465], [1.786, 3.539, 13.906], [6.202, 1.562, 12.251], [2.015, 3.527, 21.161], [4.799, 7.437, 18.798], [2.068, 4.955, 20.553], [4.302, 3.044, 19.112], [3.025, 6.596, 17.117], [4.175, 3.089, 16.871], [6.901, 5.004, 12.863], [2.238, 0.224, 10.316], [7.97, 7.146, 11.654], [7.521, 3.265, 15.167], [3.424, 5.269, 19.941], [7.623, 1.518, 14.89], [2.476, 3.694, 16.89], [4.084, 6.297, 13.503], [5.901, 2.489, 16.906], [0.646, 5.333, 16.111]]}, "run_times": ["melt and quench of 2 cells with the learned potential PET-MAD, 64 runs (174 atoms): 2,369 to 5,615 s each on 4 vCPUs (AMD EPYC, Intel Xeon).", "r²SCAN relaxation, 128 runs (174 atoms): 483 to 8,116 s each on 16 vCPUs (AMD EPYC, Intel Xeon).", "HSE06 single point, 4 runs (174 atoms): 619 to 844 s each on 16 vCPUs (AMD EPYC)."]}